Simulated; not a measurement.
{"formula": "SrCaZnF6", "space_group": "P-31c", "property": "relaxed structure and formation energy", "method": {"name": "r²SCAN", "program": "dft", "known_error": "On oxides and halides in our tests, it missed measured formation enthalpies by 0.07 eV per atom and volumes by 1% on average. Its competing phases and elements may have used any of our builds. Put on one zero, their energies agreed within 0.13 meV per atom in nine of ten, but about one magnetic run in fifty ended in another state."}, "notes": ["A learned potential took the relaxation's first steps, and DFT finished it. No distortion of lower symmetry was looked for, except any that an order of spins or orbitals brings, so the crystal may be unstable against one.", "The hull is built from a list of measured and predicted phases of these elements, in the same method. Most of those were relaxed by a learned potential and then loosely by DFT, which in a few left the potential's cell as it was.", "The formation energy is relative to fcc Sr (ferromagnetic in r²SCAN, unlike the real metal; the moments lower that metal by about 8 meV per Sr atom), fcc Ca, hcp Zn and F₂ molecules.", "Our list of phases has no other structure of this formula, so none was compared.", "The gap of a halide in r²SCAN is typically 25 to 35% too narrow, by our tests."], "values": {"formation_energy_eV_per_atom": -3.62, "energy_above_hull_meV_per_atom": 72, "cohesive_energy_eV_per_atom": 4.8, "band_gap_eV": 6.09, "gap_is_direct": true, "least_direct_gap_eV": 6.09, "density_g_per_cm3": 3.66, "volume_Å3_per_atom": 15.47, "magnetic_order": "none", "dimensions_of_bonding": 3, "is_polar": false, "nearest_neighbours_Å": {"Zn–F": 2.04, "Ca–F": 2.24, "Sr–F": 2.44}, "neighbours": {"Sr": "6 F at 2.44 Å [SrF₆ octahedron]", "Ca": "6 F at 2.24 Å [CaF₆ octahedron, angles 77 to 97°]", "Zn": "6 F at 2.04 Å [ZnF₆ octahedron]", "F": "1 Zn at 2.04 Å, 1 Ca at 2.24 Å and 1 Sr at 2.44 Å"}, "shortest_distances_of_other_pairs_Å": {"Ca–Zn": 3.24}, "lowest_mixture_of_other_formulas": [{"formula": "CaF2", "space_group": "Fm-3m", "share_of_atoms": 0.333, "formation_energy_eV_per_atom": -4.245, "structure_is_from": "the Materials Project"}, {"formula": "SrF2", "space_group": "Fm-3m", "share_of_atoms": 0.333, "formation_energy_eV_per_atom": -4.24, "structure_is_from": "the Materials Project"}, {"formula": "ZnF2", "space_group": "P4_2/mnm", "share_of_atoms": 0.333, "formation_energy_eV_per_atom": -2.591, "structure_is_from": "the Materials Project"}], "energy_above_that_mixture_meV_per_atom": 72}, "structure": {"cell": {"a": 5.608, "c": 10.222}, "sites": [["Sr", "2b", 0, 0, 0], ["Ca", "2c", "1/3", "2/3", 0.25], ["Zn", "2d", "2/3", "1/3", 0.25], ["F", "12i", 0.028, 0.3667, 0.6395]], "relaxed_in": "r²SCAN", "before_relaxation": {"source": "a calculated one from the Alexandria database", "space_group": "P-31c", "cell": {"a": 5.687, "c": 10.338}, "sites": [["Sr", "2b", 0, 0, 0], ["Ca", "2c", "1/3", "2/3", 0.25], ["Zn", "2d", "2/3", "1/3", 0.25], ["F", "12i", 0.0257, 0.3647, 0.6391]]}}, "notes_on_the_results": {"notes": ["Through its 6 F, Sr shares corners with 6 Ca and 6 Zn. Through its 6 F, Ca shares edges with 3 Zn, and corners with 6 Sr. Through its 6 F, Zn shares edges with 3 Ca, and corners with 6 Sr.", "No moments survive from a start with parallel spins.", "The band gap is direct, at Γ."]}, "run_times": {"relaxation_and_ground_state": ["The learned potential PET-MAD, first guess at the structure, which DFT may not use (18 atoms): 15 s on 4 vCPUs (AMD EPYC).", "r²SCAN single point, 2 runs (18 atoms): 14 s (48 k-points, spin-polarised) and 18 s (196 k-points) on 4 vCPUs (AMD EPYC).", "r²SCAN relaxation (18 atoms, 48 k-points, 4 steps): 10 s on 4 vCPUs (AMD EPYC).", "r²SCAN single point with band energies, 3 runs (18 atoms, 48 k-points): from 16 s (bands at 15 k-points) to 17 s (bands at 21 k-points) on 4 vCPUs (AMD EPYC), summing to 50 s.", "Together these used 7.1 vCPU-minutes."]}}